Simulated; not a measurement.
{"formula": "Sc6CSe5", "space_group": "C2/m", "property": "relaxed structure and formation energy", "method": {"name": "r²SCAN", "program": "dft", "known_error": "On compounds other than oxides and halides in our tests, it missed measured formation enthalpies by 0.06 eV per atom and volumes by 1.6% on average. Its competing phases and elements may have used any of our builds. Put on one zero, their energies agreed within 0.13 meV per atom in nine of ten, but about one magnetic run in fifty ended in another state."}, "notes": ["A learned potential took the relaxation's first steps, and DFT finished it. No distortion of lower symmetry was looked for, except any that an order of spins or orbitals brings, so the crystal may be unstable against one.", "The hull is built from a list of measured and predicted phases of these elements, in the same method. Most of those were relaxed by a learned potential and then loosely by DFT, which in a few left the potential's cell as it was.", "In our tests the cohesive energies of 22 transition metals missed by 0.4 eV per atom on average, and a compound carries its elements' errors in proportion.", "The states at the Fermi level are averaged over about 0.1 eV.", "A label such as Sc1 counts that element's sites, in the structure's order.", "The formation energy is relative to hcp Sc (ferromagnetic in r²SCAN, unlike the real metal; the moments lower that metal by about 40 meV per Sc atom), graphite and trigonal Se.", "Our list of phases has no other structure of this formula, so none was compared."], "values": {"formation_energy_eV_per_atom": -1.71, "energy_above_hull_meV_per_atom": 0, "cohesive_energy_eV_per_atom": 5.41, "band_gap_eV": 0.0, "states_at_fermi_level_per_eV_per_atom": 0.56, "unenhanced_sommerfeld_coefficient_mJ_per_K2_per_mol_of_atoms": 1.31, "density_g_per_cm3": 4.87, "volume_Å3_per_atom": 19.23, "magnetic_order": "none", "dimensions_of_bonding": 3, "is_polar": false, "nearest_neighbours_Å": {"Sc–C": 2.32, "Sc–Se": 2.69}, "neighbours": {"Sc1": "1 C at 2.33 Å, 5 Se (4 at 2.73 and 1 at 3.02 Å) and 4 Sc (2 at 3.27 and 2 at 3.31 Å) [ScCSe₅ octahedron, uneven bonds, angles 82 to 98°]", "Sc2": "1 C at 2.32 Å, 5 Se at 2.69 to 2.99 Å and 4 Sc (2 at 3.27, 1 at 3.29 and 1 at 3.31 Å) [ScCSe₅ octahedron, uneven bonds, angles 82 to 99°]", "C": "6 Sc (4 at 2.32 and 2 at 2.33 Å)", "Se1": "6 Sc (4 at 2.69 and 2 at 3.02 Å)", "Se2": "6 Sc (4 at 2.72 and 2 at 2.73 Å)", "Se3": "6 Sc (2 at 2.70, 2 at 2.73 and 2 at 2.99 Å)"}, "lowest_mixture_of_other_formulas": [{"formula": "ScSe", "space_group": "P6_3/mmc", "share_of_atoms": 0.5, "formation_energy_eV_per_atom": -1.836, "structure_is_by_analogy": true}, {"formula": "Sc3CSe2", "space_group": "C2/m", "share_of_atoms": 0.5, "formation_energy_eV_per_atom": -1.548, "structure_is_by_analogy": true}], "energy_above_that_mixture_meV_per_atom": -18}, "structure": {"cell": {"a": 6.578, "b": 11.383, "c": 6.538, "beta": 109.46}, "sites": [["Sc", "4i", 0.213, 0, 0.7771], ["Sc", "8j", 0.2162, 0.1436, 0.2186], ["C", "2a", 0, 0, 0], ["Se", "2d", 0, 0.5, 0.5], ["Se", "4g", 0, 0.3339, 0], ["Se", "4h", 0, 0.1735, 0.5]], "relaxed_in": "r²SCAN", "before_relaxation": {"source": "a guess, made by putting other elements into another crystal's structure, and relaxing or resizing it with learned potentials", "space_group": "C2/m", "cell": {"a": 6.57, "b": 11.369, "c": 6.554, "beta": 109.32}, "sites": [["Sc", "4i", 0.2141, 0, 0.776], ["Sc", "8j", 0.2151, 0.1433, 0.2168], ["C", "2a", 0, 0, 0], ["Se", "2d", 0, 0.5, 0.5], ["Se", "4g", 0, 0.3341, 0], ["Se", "4h", 0, 0.1744, 0.5]]}}, "notes_on_the_results": {"notes": ["Through its 1 C and 5 Se, each Sc shares edges with 12 Sc, and corners with 6 Sc (Sc–C/Se–Sc 165 to 180°).", "The ScSe in the mixture lies 33 meV per atom below a measured form, which is in space group Fm-3m (COD 1537916).", "The relaxed crystal is itself among the listed phases, one built by analogy with a form of Sc₆CS₅.", "No lower state came from starting with parallel or opposed spins."]}, "run_times": {"relaxation_and_ground_state": ["The learned potential PET-MAD, first guess at the structure, which DFT may not use (12 atoms): 13 s on 4 vCPUs (AMD EPYC).", "r²SCAN single point, 3 runs (12 atoms): from 16 s (135 k-points, light settings) to 22 s (36 k-points, spin-polarised) on 4 vCPUs (AMD EPYC), summing to 55 s.", "r²SCAN single point, 9 runs: from 9 s (12 atoms, 135 k-points, spin-polarised, light settings) to 20 s (24 atoms, 80 k-points, spin-polarised, light settings) on 16 vCPUs (AMD EPYC), summing to 2.0 min.", "r²SCAN relaxation (12 atoms, 192 k-points, 4 steps): 15 s on 16 vCPUs (AMD EPYC).", "r²SCAN single point with band energies (12 atoms, 6×6×6 k-mesh, bands at 282 k-points): 22 s on 16 vCPUs (AMD EPYC).", "Together these used 47 vCPU-minutes."]}}